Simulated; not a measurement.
{"formula": "SrPt2Bi4", "space_group": "P4_2/mnm", "property": "electric field gradients and quadrupole couplings", "method": {"name": "r²SCAN+rVV10", "program": "dft", "known_error": "These runs use's own PAW data, which differ from the ground state's."}, "notes": ["Spin–orbit coupling is left out, which can move the gradients at and beside Pt and Bi. In our tests it moved some heavy elements' by next to nothing, and Bi's in Bi₂Se₃ by over half.", "We haven't compared a gradient at Pt with measurement, so the known error doesn't cover it."], "caution": "Some of these results are doubtful; see the notes after them.", "values": {"sites": {"Sr": {"Vzz_1e21_V_per_m2": -3.12, "asymmetry": 0.88, "isotope": "87Sr", "quadrupole_coupling_size_MHz": 23.0, "highest_NQR_line_MHz": 3.58}, "Pt": {"Vzz_1e21_V_per_m2": 5.81, "asymmetry": 0.45}, "Bi": {"Vzz_1e21_V_per_m2": -22.9, "asymmetry": 0.25, "Vzz_axis": "at right angles to c", "isotope": "209Bi", "quadrupole_coupling_size_MHz": 234, "highest_NQR_line_MHz": 38.8}}}, "structure": {"cell": {"a": 9.181, "c": 4.451}, "sites": [["Sr", "2a", 0, 0, 0], ["Pt", "4f", 0.2672, 0.2672, 0], ["Bi", "8i", 0.195, 0.5671, 0]], "relaxed_in": "r²SCAN+rVV10", "starting_structure": "a calculated one from the Alexandria database"}, "ground_state": {"method": "r²SCAN+rVV10", "program": "dft", "energy_above_hull_meV_per_atom": 106, "magnetic_order": "none"}, "notes_on_the_results": {"notes": ["The gradients are for atoms at rest. Vzz is the tensor's principal value of largest size. A coupling is the size of eQVzz/h, for the isotope's tabulated quadrupole moment Q (Stone, IAEA, INDC(NDS)-0833, 2021, and for Bi arXiv:2503.19488).", "By Löwdin's projections in the DFT code, Bi's p orbital along the axis of Vzz holds 1.13 electrons, and the two across it 1.02 each on average. These counts move charge from anions to cations, so they compare only between sites with like neighbours, and to about 0.03 electron. In our tests an imbalance of under 0.2 electron followed the gradient poorly.", "The gradient at Pt is what is left of large parts that cancel.", "At Sr and Pt, a coarser mesh of k-points may change the gradient by up to a quarter, or by 0.04 × 10²¹ V/m² where it is small.", "Where the asymmetry is near 1, Vzz's sign and axis say little."]}, "run_times": {"this_property": ["r²SCAN+rVV10 single point with electric field gradients (14 atoms, 504 k-points): 73 s on 4 vCPUs (Intel Xeon).", "r²SCAN+rVV10 single point with electric field gradients on a coarser k-mesh as a check (14 atoms, 224 k-points): 54 s on 4 vCPUs (Intel Xeon).", "r²SCAN+rVV10 single point (14 atoms, 224 k-points): 25 s on 16 vCPUs (Intel Xeon).", "Together these used 15 vCPU-minutes."]}}